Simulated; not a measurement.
{"step": "MoH2(Cp)* → MoH(Cp)* + H*", "abbreviations": {"Cp": "cyclopentadienyl, C5H5"}, "face": "hexagonal MoSi₂(10-11)", "about": "Part of a network of reactions for the thermal atomic layer deposition of MoSi2 on itself. The slab was cut from the crystal at rev-vdW-DF2's lattice (a = 4.612, c = 6.600 Å), and is 6.8 Å thick, with its lowest 45% of atoms held and Si outermost. In rev-vdW-DF2 it had the lowest surface energy, by only 0.7%, of 24 endings of 6 low-index faces that aren't polar, each in its smallest cell, at chemical potentials midway between those of the film's equilibria with its two neighbouring solids. In rev-vdW-DF2's tests of this slab with Cl, CO and an adatom, a finer k-mesh than the energies' moved an energy of adsorption by up to 0.02 eV (1.5%), a wider cell (where the site was the same) by 0.02 eV (1.3%), and more held layers by 0.03 eV (2.0%), where the percentages are of those energies' mean size. The solid MoSi2 of a cycle's reactions is the usual form, against which this one's static energy is +0.028 eV an atom in rev-vdW-DF2. The film is taken to be this form of the crystal, though it may grow in another, or be amorphous.", "method": "Plane-wave PAW DFT in our DFT code. rev-vdW-DF2 made the structures and vibrations, from starts that learned potentials proposed, and r²SCAN+rVV10, optB88-vdW and RPBE are single points on those structures. optB88-vdW is close kin to rev-vdW-DF2, so their agreement shows little, and RPBE has no dispersion, so it binds large fragments too weakly. A star marks what is adsorbed. Each fragment is alone in its cell on a clean face, where a film that grows is crowded and rough. Energies are electronic, with no zero-point energy unless they say so. The slab is Mo18Si42, with its lowest 27 atoms held, in a cell of 1.07 nm² by 25 Å, with a dipole correction. Its k-mesh is 2×2 shifted for structures and 3×3 for energies, which are extrapolated from a Gaussian smearing of 0.2 eV. Each energy had a search for lower electronic states. rev-vdW-DF2's also tested for a magnet, and the other methods have spin only where it found one. Wavenumbers are with the slab held still, so by the reduced mass the stretch of a bond to one of its atoms is too low, by up to about half where that atom is much the lighter. Reactants and products are each at their lowest found, and apart, from runs that aren't among those timed here. Atoms count as bonded within 1.22 times the sum of their covalent radii plus 0.1 Å, and hollows of different stacking aren't told apart.", "search": "The learned potential PET-MAD began 18 scans and 40 guesses with the bonds half made, and refined the lowest, which it also tried at 24 other places. Another learned potential climbed from 32 copies of the lowest tops. DFT tried 3 of the lowest paths, and a lower one may exist. Moves between sites and conformers are taken to be faster than the step. One calculator jumped between all these structures, which is the likely cause of any warning on its trajectory's energy.", "known_errors": ["Against 15 barriers of small molecules on Ru, Rh, Ir and NiAl, derived from measurements (three are those of functionals that match molecular beams, one of them RPBE), the mean absolute error was 0.41 eV (46% of the mean size) in rev-vdW-DF2, 0.50 (55%) in r²SCAN+rVV10, 0.35 (39%) in optB88-vdW and 0.16 (18%) in RPBE. On average rev-vdW-DF2 put the 7 from the gas 0.56 eV (77%) too low, the 5 splittings on the surface 0.29 eV (31%) too low and the 3 recombinations 0.28 eV (22%) too high. In rev-vdW-DF2, 29 differences between them of over 0.2 eV (0.87 on average) were 58% off, and 86% had the right sign. So rev-vdW-DF2 missed our pass mark (0.2 eV and 25%, with differences under 50% off and 85% right in sign). RPBE met it. Trends between faces are barely tested. No measured case had a halogen, a precursor or a large ligand, or was on Mo or a silicide.", "In all 26 whole reactions that were checked against tabulated enthalpies (of metal halides, carbonyls and RuO₄), all four methods put the way from the gaseous precursor to the film too far uphill, by a mean 1.6 to 1.9 eV a molecule (47% to 57% of the mean size). Their spread doesn't show this error, and how it's shared among the steps is unknown.", "A random 162 steps were searched again on PET-MAD alone, about three times as hard and from another seed. In rev-vdW-DF2 its top was over 0.1 eV lower (about 14% of a typical barrier) in 24, and that much higher in 11. Only 10 of the lower ones were converged saddles that lead to the products, and those were at most 0.5 eV lower.", "As a test of the program alone, VASP made r²SCAN+rVV10 single points on the same structures for 1099 steps of smaller fragments without spin. Its barriers differed from our DFT code's by a mean 0.004 eV (0.6% of their mean size), and by at most 0.03."], "outcome": "The top is a saddle that was converged on DFT's forces, with a negative curvature along its mode. DFT relaxations from its two sides gave the structures before and after it. Those could stop at 0.05 eV/Å, so either may be a shelf and no true minimum.", "top_above_the_reactants_eV": {"rev-vdW-DF2": 0.24, "r²SCAN+rVV10": 0.29, "optB88-vdW": 0.23, "RPBE": 0.26, "range": "0.06 eV, 24% of their mean size (0.06 eV without RPBE)"}, "reaction_energy_eV": {"rev-vdW-DF2": -0.19, "r²SCAN+rVV10": -0.27, "optB88-vdW": -0.25, "RPBE": -0.21, "range": "0.08 eV, 35% of their mean size (0.08 eV without RPBE)", "signs": "agree"}, "rates": {"about": "By transition-state theory, at kT/h over the highest in free energy of the top and the two sides, with no tunnelling, diffusion or count of equivalent paths. Where two fragments meet, a constant is per site, and is to be multiplied by both coverages. The adsorbate's atoms vibrate harmonically on a rigid slab, with imaginary modes and those under 50 cm⁻¹ raised to that, which understates the entropy of what is loosely bound.", "°C": [200, 300, 400], "forward": {"rev-vdW-DF2_zero_point_change_to_the_top_eV": -0.05, "rev-vdW-DF2_prefactor_over_the_top_at_300_°C_per_s": "9.7e+12", "log10_rate_constant_per_s": {"rev-vdW-DF2": [10.9, 11.3, 11.6], "r²SCAN+rVV10": [10.4, 10.9, 11.3], "optB88-vdW": [11.0, 11.4, 11.7], "RPBE": [10.7, 11.2, 11.5], "range": [0.6, 0.5, 0.4], "range_without_RPBE": [0.6, 0.5, 0.4]}}, "backward": {"rev-vdW-DF2_zero_point_change_to_the_top_eV": -0.05, "rev-vdW-DF2_prefactor_over_the_top_at_300_°C_per_s": "9.6e+12", "log10_rate_constant_per_s": {"rev-vdW-DF2": [8.8, 9.6, 10.2], "r²SCAN+rVV10": [7.5, 8.5, 9.2], "optB88-vdW": [8.3, 9.2, 9.8], "RPBE": [8.5, 9.3, 9.9], "range": [1.3, 1.1, 1.0], "range_without_RPBE": [1.3, 1.1, 1.0]}}}, "in_rev-vdW-DF2": {"apart": {"MoH2(Cp)*": "Mo to 1 Mo and 4 Si; H to 1 Mo", "MoH(Cp)*": "Mo to 1 Mo and 4 Si", "H*": "H to 1 Mo and 1 Si"}, "along_the_path": {"before": {"eV_against_the_top_on_the_structures_mesh": -0.23, "parting_Mo1–H13_Å": 1.81, "bonded": "Mo to 1 Mo and 4 Si; H to 1 Mo"}, "top": {"eV_against_the_top_on_the_structures_mesh": 0.0, "parting_Mo1–H13_Å": 2.47, "bonded": "Mo to 1 Mo and 4 Si; H to 1 Mo"}, "after": {"eV_against_the_top_on_the_structures_mesh": -0.08, "parting_Mo1–H13_Å": 2.96, "bonded": "Mo to 1 Mo and 4 Si; H to 2 Mo"}}, "at_the_top": {"bonds_to_the_slab_Å": {"Mo1–Si(s)": [2.53, 2.55, 2.55, 2.59], "Mo1–Mo(s)": [3.07], "H13–Mo(s)": [1.81]}, "own_bonds_Å": {"Mo1–C2": 2.33, "Mo1–C4": 2.32, "C2–C4": 1.43, "Mo1–C6": 2.34, "C4–C6": 1.43, "Mo1–C8": 2.34, "C6–C8": 1.43, "Mo1–C10": 2.33, "C2–C10": 1.43, "C8–C10": 1.43, "Mo1–H12": 1.7}, "bader_charge_e": -0.02, "bader_charges_e": {"Mo1": 0.76, "C2": -0.12, "C4": -0.11, "C6": -0.12, "C8": -0.13, "C10": -0.13}, "work_function_eV": {"clean": 5.07, "with_it": 4.27}, "d_band_centre_of_the_bonded_atoms_when_clean_eV": -0.28, "largest_move_of_a_slab_atom_Å": 0.25, "wavenumbers_cm-1": "568i 65 68 78 153 154 191 338 358 374 481 589 591 616 688 802 807 816 819 827 892 896 988 996 1042 1048 1100 1244 1340 1348 1403 1409 1434 1845 3124 3136 3145 3150 3161", "structure_Å": "Mo1 0.00 0.00 1.05; C2 -1.05 -0.54 3.05; H3 -1.53 -1.51 3.21; C4 0.31 -0.21 3.34; H5 1.05 -0.89 3.76; C6 0.51 1.16 3.02; H7 1.44 1.72 3.14; C8 -0.71 1.68 2.51; H9 -0.89 2.70 2.16; C10 -1.69 0.63 2.53; H11 -2.74 0.73 2.26; H12 1.13 -1.25 1.31; H13 -0.60 2.04 -0.22; Mo(s) 0.14 1.34 -1.71; Si(s) 1.12 -1.04 -0.99; Si(s) -1.99 -0.04 -0.51; Si(s) 2.03 1.19 0.06; Si(s) -0.83 -2.25 0.06"}}, "run_times": ["a search for a fragment's poses with the learned potential PET-MAD (73 atoms): 509 s on 16 vCPUs (Intel Xeon).", "a search for a step's saddles with the learned potential PET-MAD (73 atoms): 764 s on 16 vCPUs (Intel Xeon).", "rev-vdW-DF2 search for a saddle and its ends in our DFT code, with the learned potential PET-MAD choosing the steps (73 atoms): 384 s on 16 vCPUs (AMD EPYC).", "rev-vdW-DF2 relaxation of a slab in our DFT code (60 atoms): 35 s on 16 vCPUs (Intel Xeon).", "rev-vdW-DF2 single point on a slab in our DFT code, with a search for lower electronic states, 3 runs (60 to 73 atoms): 21 to 159 s each on 16 vCPUs (AMD EPYC, Intel Xeon).", "r²SCAN+rVV10 single point on a slab in our DFT code, with a search for lower electronic states, 2 runs (60 to 73 atoms): 94 to 248 s each on 16 vCPUs (Intel Xeon).", "optB88-vdW single point on a slab in our DFT code, with a search for lower electronic states, 2 runs (60 to 73 atoms): 38 to 109 s each on 16 vCPUs (Intel Xeon).", "RPBE single point on a slab in our DFT code, with a search for lower electronic states, 2 runs (60 to 73 atoms): 33 s each on 16 vCPUs (AMD EPYC, Intel Xeon).", "searches for saddles and their ends with a learned potential, and not DFT (73 atoms): 25 s on one shared H100.", "rev-vdW-DF2 force constants of an adsorbate by finite differences in our DFT code, 3 runs (73 atoms): 252 to 410 s each on 16 vCPUs (AMD EPYC, Intel Xeon)."]}